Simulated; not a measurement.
{"formula": "Sr4V3O10", "space_group": "I4/mmm", "property": "surface energy and work function", "of": {"face": "(1 0 3)", "terminations": ["VO, with SrO at 0.34 Å beneath it as cut", "SrO, with O at 0.38 Å beneath it as cut"]}, "method": {"name": "r²SCAN on a slab", "program": "dft", "known_error": "In our r²SCAN tests on four faces of Fe and Ni, work functions were 0.25 to 1.0 eV too low, and Fe's mean surface energy matched measurement; other magnets' are untested."}, "notes": ["The slab was started in the crystal's magnetic order, and no other was tried at the face.", "The surface stress is rough: in our test on one face of a metal, it went from 0.8 to 1.9 N/m with the mesh and the thickness.", "The moments are sizes, for each element's outermost atoms, however deep those lie. Each is within a sphere whose radius is about 0.4 of its atom's shortest bond, so a change in that bond at the face changes the value by that alone.", "The cut breaks 31.1 Sr–O (2.64 to 2.72 Å) and 6.9 V–O (1.90 to 1.92 Å) bonds per nm², for the two new faces together.", "The slab's two sides differ, so its energy and stress are their means, and any pair of numbers is in the order of the terminations.", "The slab's atoms weren't shaken in DFT, so any distortion that orders the orbitals at the face may have been missed. In our tests with a U on six faces whose ions have a choice of orbitals, shaking lowered two surface energies, by 12 and 23%.", "The slab is bare and stoichiometric. A learned potential (PET-OMat) chose its cut and starting positions, from which r²SCAN relaxed it, with its middle held. A reconstruction may have been missed, and no other thickness was tried.", "The remaining notes are on the crystal's structure and ground state.", "Without a U, r²SCAN can turn an insulating oxide or halide with moments into a metal.", "r²SCAN can give a metal moments that are too large, or that the real one lacks, and can choose the wrong order."], "caution": "Some of these results are doubtful; see the notes after them.", "structure": {"cell": {"a": 3.83, "c": 27.954}, "sites": [["Sr", "4e", 0, 0, 0.2975], ["Sr", "4e", 0, 0, 0.4316], ["V", "2a", 0, 0, 0], ["V", "4e", 0, 0, 0.1386], ["O", "4c", 0, 0.5, 0], ["O", "4e", 0, 0, 0.068], ["O", "4e", 0, 0, 0.2084], ["O", "8g", 0, 0.5, 0.1377]], "relaxed_in": "r²SCAN", "starting_structure": "a calculated one from the Materials Project", "slab": {"atoms": 51, "thickness_A": 10.6, "surface_cell": {"a": 3.83, "b": 15.23, "gamma": 97.2}}}, "values": {"mean_surface_energy_J_per_m2": 1.44, "work_function_eV": [2.8, 2.24], "mean_tensile_surface_stress_averaged_over_directions_N_per_m": 0.9, "outer_atoms_move_out_from_slab_middle_A": [{"V": -0.03, "O": 0.27}, {"Sr": -0.19, "O": -0.12}], "moment_within_spheres_of_topmost_atoms_μB": [{"V": 1.12}, {"V": 0.57}], "their_moment_within_spheres_in_the_crystal_μB": [{"V": 0.72}, {"V": 0.85}]}, "ground_state": {"method": "r²SCAN", "program": "dft", "energy_above_hull_meV_per_atom": 0, "magnetic_order": "ferromagnetic", "kind_of_order_is_decided_in_this_method": false}, "notes_on_the_results": {"notes": ["In r²SCAN+U (U = 1 eV on V) the crystal is a metal. Here it's relaxed and cut without the U, which our slabs keep only for closed shells, or for magnets with a clear gap. The slab's d or f electrons may still have settled in other orbitals than the crystal's, which isn't checked directly.", "Another cut of this face gives 1.4 J/m², as the mean of its two sides.", "The remaining notes are on the crystal's structure and ground state.", "Two compounds that might be among its lowest competing phases, Sr₁₆V₁₂O₃₉ (from the Materials Project, space group P1, with 67 atoms in its primitive cell) and Sr₂₀V₁₅O₄₉ (from the Materials Project, space group I4, with 84 atoms in its primitive cell), went uncalculated, so the energy above the hull may be too low.", "The magnetic order is undecided, since the lowest states are too close to rank with confidence.", "The V ions lie on a symmetry axis and, by a rough count from the net moment, may have their d level partly filled, and no run started from a Jahn–Teller distortion that alternates from ion to ion. So r²SCAN could have missed a gap that needs such a distortion, or an order of the orbitals or charges."]}, "run_times": {"this_property": ["The learned potential PET-OMat, first guess at the structure, which DFT may not use (17 atoms): 10 s on 4 vCPUs (AMD EPYC).", "The learned potential PET-OMat, screening and relaxations of candidate slabs, 4 runs: from 64 s (at most 96 atoms, 1 face) to 6.1 min (at most 171 atoms, 4 faces) on 16 vCPUs (AMD EPYC), summing to 13 min.", "r²SCAN relaxation in a fixed cell, 4 runs (spin-polarised, cell with vacuum): from 88 s (17 atoms, 100 k-points, 7 steps) to 44 min (51 atoms, 30 k-points, 10 steps) on 16 vCPUs (AMD EPYC), summing to 1.9 h.", "r²SCAN relaxation in a fixed cell (51 atoms, 30 k-points, spin-polarised, cell with vacuum, 20 steps): 3.4 h on 32 vCPUs (AMD EPYC).", "r²SCAN single point, 8 runs (spin-polarised): from 37 s (17 atoms, 225 k-points, cell with vacuum) to 31 min (51 atoms, 60 k-points, cell with vacuum) on 16 vCPUs, summing to 98 min.", "r²SCAN relaxation in a fixed cell, with its SCF unconverged (51 atoms, 30 k-points, spin-polarised, cell with vacuum): 27 min on 16 vCPUs (AMD EPYC).", "Together these used 177 vCPU-hours.", "These runs were for 5 cuts of its faces together."]}}